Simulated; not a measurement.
{"formula": "Cs2TeBr6", "space_group": "Fm-3m", "property": "lattice thermal conductivity", "of": {"temperature_K": 600}, "method": {"name": "the phonons' Boltzmann equation with three-phonon, four-phonon and isotope scattering, and wave-like tunnelling between branches, on forces from r²SCAN+rVV10", "program": "The DFT code, phono3py 4.13 and FourPhonon 1.3, with our own scripts for the force constants", "known_error": "In our tests near 300 K, some in PBEsol, crystals that were too anharmonic for this method or had imaginary modes came out at 0.3 to 4 times the measured value."}, "notes": ["Wavevectors q are in the reciprocal axes of the conventional cell.", "The values leave out spin–orbit coupling.", "The remaining notes are on the crystal's structure and ground state.", "The gap of a halide in r²SCAN+rVV10 is typically 25 to 35% too narrow, by our tests."], "caution": "Some of these results are doubtful; see the notes after them.", "structure": {"cell": {"a": 10.866}, "sites": [["Cs", "8c", 0.25, 0.25, 0.25], ["Te", "4a", 0, 0, 0], ["Br", "24e", 0.2499, 0, 0]], "relaxed_in": "r²SCAN+rVV10", "starting_structure": "a measured one from the Crystallography Open Database"}, "values": {"conductivity_W_per_m_K": null}, "ground_state": {"method": "r²SCAN+rVV10", "program": "dft", "energy_above_hull_meV_per_atom": 0, "magnetic_order": "none"}, "notes_on_the_results": {"notes": ["The conductivity isn't settled, since in displacements as large as thermal motion's at 600 K the cubic forces are 33.8% of the harmonic ones, and we trust force constants of the lattice at rest only up to 30%. The fitted force constants give no imaginary phonon.", "Its phonons' widths are on average 17.8% of their frequencies, counting none as over 100%, where we trust this perturbation theory only up to 8%. Without four-phonon scattering, whose calculated rates are unsure once they are so high, the mean width would be 9.1%. The solution itself came to 0.25 W/(m K), as a mean over directions. That and the figures below may be far off, and count as no values. In our tests, crystals that were too anharmonic mostly came out at 0.4 to 0.9 times their measured conductivities, but CuI at 4 times. The force constants were fitted to the forces in 56 randomly displaced supercells, with Born charges found by perturbation theory with r²SCAN.", "The heat capacity is 1.16 MJ/(m³ K). In displacements as large as classical thermal motion's, the cubic forces are 34% of the harmonic ones. The strongest bonds set that figure, which says little of a loosely held atom. Over all the modes, most of which carry little heat, the phonons' widths are on average 17.8% of their frequencies, and would be 9.1% without four-phonon scattering. Four-phonon collisions make 32% of the scattering of those that carry the heat.", "Half of the heat is carried by phonons below 29 cm⁻¹, and nine tenths below 201, in a spectrum that reaches 220 and whose widest gap runs from 94 to 147. Half is carried by free paths of over 1.6 nm, in modes that hold 3.1% of the heat capacity. Half is carried by phonons that are faster than 1.3 km/s, and half by those that live longer than 1.3 ps. These medians follow whichever modes still carry the heat, so more scattering can raise them.", "By frequency, in steps of 25 cm⁻¹ from zero, the shares of the heat are 43, 24, 4, 2, 0, 0, 2, 13 and 11%. By branch, counted from the lowest at each wavevector, the first 6 carry 21, 19, 19, 2, 1 and 2%, and the other 21 together 34%.", "These are the 8 modes with the largest shares of the heat on this mesh of 1,331 wavevectors, each with its number of equivalent wavevectors, its frequency, speed and lifetime, and their joint share: branch 3 at q = (1/11, 1/11, 1/11), ×8, 12 cm⁻¹, 2.5 km/s, 6.6 ps, 4.1%; branch 3 at q = (3/11, 1/11, 1/11), ×24, 22 cm⁻¹, 2.3 km/s, 3.1 ps, 3.5%; branch 3 at q = (2/11, 0, 0), ×6, 13 cm⁻¹, 2.2 km/s, 8.2 ps, 3.0%; branch 1 at q = (1/11, 1/11, 1/11), ×8, 6 cm⁻¹, 1.2 km/s, 15 ps, 2.3%; branch 2 at q = (1/11, 1/11, 1/11), ×8, 6 cm⁻¹, 1.2 km/s, 15 ps, 2.3%; branch 1 at q = (3/11, 1/11, 1/11), ×24, 12 cm⁻¹, 1.4 km/s, 3.9 ps, 1.8%; branch 3 at q = (2/11, 2/11, 0), ×12, 19 cm⁻¹, 2.3 km/s, 2.8 ps, 1.7%; branch 2 at q = (5/11, 3/11, 1/11), ×48, 24 cm⁻¹, 1.4 km/s, 1.9 ps, 1.4%. The modes nearest Γ also stand for the longer waves that the mesh misses, so their shares, and those of the lowest frequencies, depend on the mesh. The four-phonon rates are sampled at random, so the lifetime and share of a mode that is scattered mostly that way can be far off.", "It would be 37% higher without four-phonon scattering, the same with one isotope of each element, and the same by relaxation times. Tunnelling between modes gives 43% of it, or 0.11 W/(m K), which is left out of the shares of the heat above. Our own correction for the longest sound waves, which phono3py's mesh samples poorly, gives 4% of the conductivity. In grains of 100 nm, whose walls scatter every phonon, it is 0.24 W/(m K), or 96% as much. That includes 0.11 W/(m K) of tunnelling, which was calculated again with the walls' scattering added to the modes' widths. Of the heat in those grains, tunnelling aside, half is carried below 29 cm⁻¹ and nine tenths below 202, and the lowest three branches carry 58%. Tunnelling isn't calculated again for the mean values without four-phonon scattering and with one isotope of each element, but is held at 0.11 W/(m K).", "By the fitted force constants, the lowest optical mode at Γ is 33 cm⁻¹, with 100% of its kinetic energy on Br; and the lowest mode of the waves that double the cell, at L, is 25 cm⁻¹, moving the atoms mostly across the wavevector, with 55% of its kinetic energy on Br, 27% on Cs and 18% on Te. Under 40 cm⁻¹ the fit can be off by tens of cm⁻¹, and can hide a weak instability. A mode can be low because its atoms are heavy, so these shares needn't show which atom is held most loosely.", "At 600 K its phonons are strongly damped. Heat then also shifts their frequencies, which is left out, and can change the value by a third or more.", "A separate calculation of its harmonic spectrum, by frozen waves, found no imaginary mode at its own wavevectors."]}, "run_times": {"this_property": ["Drawing of randomly displaced supercells: 1 s on 4 vCPUs (Intel Xeon).", "r²SCAN+rVV10 single point, 40 runs: from 12 s (27 atoms, 4 k-points) to 22 s (45 atoms, 2 k-points) on 4 vCPUs (AMD EPYC), summing to 11 min.", "r²SCAN+rVV10 single point, 20 runs: from 6 s (36 atoms, 4 k-points) to 13 s (45 atoms, 2×2×2 k-mesh) on 16 vCPUs (AMD EPYC), summing to 3.0 min.", "r²SCAN DFPT permittivity and Born charges with their ground state (9 atoms, 4×4×4 k-mesh, further k-points of its own for the field's response): 11 s on 16 vCPUs (AMD EPYC).", "phono3py and FourPhonon, phonon Boltzmann transport with three-phonon scattering and randomly sampled four-phonon processes, after a fit of force constants to given forces (9 atoms, 1,331 three-phonon q-points): 63 s on 16 vCPUs (AMD EPYC).", "Together these used 1.9 vCPU-hours."]}}